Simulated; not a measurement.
{"formula": "Cu3NbSe4", "space_group": "P-43m", "property": "the band gap in LAK, TASK, mTASK or HLE17, semilocal stand-ins for a hybrid", "method": {"name": "a meta-GGA made for gaps, starting from the crystal as relaxed in r²SCAN", "program": "VASP 6.6.1", "settings": {"functional": "TASK"}, "run_in": "TASK", "in_general": "Each meta-GGA is self-consistent on the ground state's structure and magnetic order, without spin–orbit coupling. Against measured gaps, our mean signed errors for s–p semiconductors and for insulators over 4.5 eV were: TASK +0.1 and −0.5 eV, mTASK +0.4 and +0.5, LAK −0.2 and −2.4, HLE17 −0.3 and −1.7, and r²SCAN −0.6 and −2.5. All were low for oxides with empty d shells, and TASK averaged −0.7 in oxides and fluorides. VASP gives the levels, and our own scripts find the band edges. Any check in GPAW calls Libxc through a wrapper of our own for LAK and HLE17, and makes some of its PAW files afresh."}, "values": {"band_gap_in_TASK_in_eV": 1.79, "excess_of_the_least_direct_gap_over_the_band_gap_in_TASK_in_eV": 0.42}, "structure": {"cell": {"a": 5.663}, "sites": [["Cu", "3c", 0, 0.5, 0.5], ["Nb", "1b", 0.5, 0.5, 0.5], ["Se", "4e", 0.2505, 0.2505, 0.2505]], "relaxed_in": "r²SCAN", "starting_structure": "a calculated one from the Materials Project"}, "notes_on_the_results": {"notes": ["Band gap in TASK, by VASP, on the structure that r²SCAN gave: 1.79 eV, indirect, from R to X. The least direct gap is 2.21 eV, at a point near k = (0.5, 0.5, 0.3). Here k is in the reciprocal axes of the conventional cell.", "Band gap in r²SCAN itself, by our DFT code in the ground state: 1.54 eV, indirect, from R to X."]}, "run_times": {"this_calculation": ["VASP, TASK ground state and band-edge search (8 atoms, 54 k-points): 2.6 min on 16 vCPUs (Intel Xeon)."]}}